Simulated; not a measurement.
{"formula": "HfTiIr2Sb2", "space_group": "Pm", "property": "band gap under pressure", "method": {"name": "r²SCAN, from cells of slightly less and more volume with the shape and atoms relaxed, at 0 K", "program": "dft", "known_error": "In our tests of r²SCAN on nine mostly stiff crystals without moments, the gap's dE/d ln V was on average 1.0 eV from the measured one and its dE/dP 7 meV per GPa, though a soft crystal's error per GPa can be many times that."}, "notes": ["The slopes leave out spin–orbit coupling, which can change them.", "The remaining notes are on the crystal's structure and ground state.", "With spin–orbit coupling a gap in r²SCAN is usually too narrow, so it needn't be nearer the real one than the gap without."], "caution": "Some of these results are doubtful; see the notes after them.", "structure": {"cell": {"a": 8.796, "b": 4.401, "c": 13.192, "beta": 109.47}, "sites": [["Hf", "1a", 0, 0, 0], ["Hf", "1a", 0.2501, 0, 0.4972], ["Hf", "1a", 0.5019, 0, 0], ["Hf", "1b", 0.1236, 0.5, 0.7471], ["Ti", "1a", 0.7497, 0, 0.4988], ["Ti", "1b", 0.3764, 0.5, 0.25], ["Ti", "1b", 0.6264, 0.5, 0.7487], ["Ti", "1b", 0.8756, 0.5, 0.25], ["Ir", "1a", 0.0564, 0, 0.6201], ["Ir", "1a", 0.3158, 0, 0.1277], ["Ir", "1a", 0.5664, 0, 0.6239], ["Ir", "1a", 0.8145, 0, 0.129], ["Ir", "1b", 0.1873, 0.5, 0.3703], ["Ir", "1b", 0.4412, 0.5, 0.8718], ["Ir", "1b", 0.6867, 0.5, 0.3743], ["Ir", "1b", 0.933, 0.5, 0.8727], ["Sb", "1a", 0.126, 0, 0.249], ["Sb", "1a", 0.3771, 0, 0.7466], ["Sb", "1a", 0.6268, 0, 0.2528], ["Sb", "1a", 0.8721, 0, 0.7476], ["Sb", "1b", 0.2516, 0.5, 0.0005], ["Sb", "1b", 0.5031, 0.5, 0.4989], ["Sb", "1b", 0.7514, 0.5, 0.0018], ["Sb", "1b", 0.9957, 0.5, 0.4948]], "relaxed_in": "r²SCAN", "starting_structure": "a calculated one from the Open Quantum Materials Database"}, "values": {"gap_slope_with_pressure_meV_per_GPa": 5.8, "gap_slope_with_log_volume_eV": -0.98, "least_direct_gap_slope_with_log_volume_eV": -0.99, "hydrostatic_bulk_modulus_GPa": 170}, "ground_state": {"method": "r²SCAN", "program": "dft", "energy_above_hull_meV_per_atom": 8, "band_gap_eV": 1.19, "band_gap_with_spin_orbit_eV": 1.05, "magnetic_order": "none"}, "notes_on_the_results": {"notes": ["With 2% less and more volume (steps of 0.02 in ln V), and the shape and atoms relaxed, the pressure changes by +3.55 and −3.24 GPa, which is a bulk modulus of 170 GPa. Each 1% of volume changes a by 0.33%, b by 0.33% and c by 0.34%, and the angles too.", "The r²SCAN gap changes by +19 meV when squeezed and by −20 meV when stretched, so dE/d ln V is −0.98 eV and dE/dP is 5.8 meV per GPa.", "The least direct gap changes by +19 meV when squeezed and by −20 meV when stretched, so its dE/d ln V is −0.99 eV and its dE/dP is 5.9 meV per GPa.", "A slope of under 1 eV in the volume is within the method's error, so even its sign is unsure.", "The remaining notes are on the crystal's structure and ground state.", "The ground state's band edges weren't searched for again with spin–orbit coupling, so its gap with that may be too wide.", "Without spin–orbit coupling, a narrow gap in r²SCAN of a compound of Sb, Te, Hg or Tl can be too wide as well as too narrow."]}, "run_times": {"this_property": ["r²SCAN relaxation in a fixed cell, 7 runs (24 atoms, 72 k-points): from 67 s (1 step) to 2.5 min (4 steps) on 16 vCPUs (Intel Xeon), summing to 12 min.", "r²SCAN single point with band energies, 3 runs (24 atoms, 18 k-points, bands at 30 k-points): 20 to 33 s each on 16 vCPUs (Intel Xeon), summing to 76 s.", "Together these used 3.4 vCPU-hours."]}}